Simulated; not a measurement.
{"material": "amorphous La₆₅Al₃₅ oxide", "nominal_atomic_percent": {"Al": 14.0, "La": 26.0, "O": 60.0}, "how_its_cells_were_made": "The learned potential PET-MAD-S 1.6 cooled 6 melts of about 100 atoms (starting temperature 3800 to 4100 K) at 83 to 89 K/ps, with its pressure corrected to DFT's, to 45% of their starting temperature, and then to 300 K in a few ps. VASP, in r²SCAN+rVV10 without spin, then relaxed each glass's atoms and volume at 0 K. Springs kept the hot anions from pairing. So fast a quench leaves more disorder than a real glass has, and the composition may really crystallise or unmix.", "cell": "Number 4 of 6. One cell's values scatter about the glass's.", "atoms_in_the_cell": {"Al": 14, "La": 26, "O": 60}, "structure": {"method": "A learned potential's quench, last relaxed in r²SCAN+rVV10 by our DFT code.", "cubic_cell_side_angstrom": 11.52, "positions_angstrom": {"Al": [[5.27, 3.22, 9.87], [3.32, 7.61, 5.65], [1.82, 4.29, 0.58], [3.43, 11.0, 0.82], [8.07, 4.38, 9.05], [0.21, 11.02, 0.57], [3.91, 0.61, 9.19], [1.67, 6.29, 7.92], [5.91, 10.45, 2.42], [2.14, 3.41, 8.84], [4.99, 8.58, 0.05], [3.72, 0.1, 3.86], [10.26, 1.87, 4.44], [6.99, 10.83, 7.79]], "La": [[0.58, 9.35, 3.96], [8.92, 11.48, 2.29], [3.67, 6.07, 2.86], [6.86, 5.52, 0.79], [1.12, 8.04, 0.45], [9.74, 10.61, 6.43], [3.39, 3.73, 5.62], [10.38, 1.12, 9.58], [9.49, 3.0, 0.84], [5.9, 5.93, 6.95], [7.82, 4.39, 4.03], [0.73, 9.29, 8.55], [4.53, 9.08, 8.46], [5.22, 2.56, 1.54], [10.99, 3.42, 6.89], [6.82, 0.03, 10.84], [3.67, 6.11, 10.34], [9.64, 6.92, 6.35], [8.13, 8.04, 9.54], [1.68, 0.53, 6.34], [11.07, 5.4, 10.1], [9.29, 7.9, 1.84], [6.78, 9.04, 5.1], [11.4, 5.18, 3.18], [7.18, 2.16, 6.9], [1.44, 1.89, 2.75]], "O": [[1.34, 7.01, 9.54], [10.25, 2.81, 2.99], [2.34, 7.7, 7.14], [0.07, 4.29, 0.84], [0.04, 1.18, 1.0], [2.01, 11.2, 4.05], [4.99, 7.02, 0.84], [8.94, 2.44, 5.44], [10.6, 7.39, 11.22], [7.41, 9.55, 2.72], [7.78, 7.52, 0.19], [0.03, 10.66, 10.37], [5.53, 0.07, 8.47], [10.1, 5.05, 5.1], [4.72, 9.81, 1.28], [10.19, 0.14, 4.21], [0.25, 3.11, 9.17], [3.8, 2.42, 9.12], [7.32, 11.31, 6.13], [5.37, 6.96, 8.94], [8.31, 11.44, 8.75], [8.95, 0.78, 0.07], [11.05, 0.73, 7.46], [0.06, 5.7, 7.57], [6.1, 3.78, 5.78], [8.33, 5.96, 8.26], [10.66, 10.01, 1.59], [6.13, 2.1, 10.84], [8.9, 5.66, 2.33], [2.22, 6.0, 0.95], [3.45, 8.52, 10.64], [7.42, 6.69, 5.38], [4.02, 0.15, 10.86], [0.36, 2.19, 5.01], [7.53, 3.14, 1.98], [2.02, 4.43, 3.84], [3.67, 0.64, 2.16], [4.0, 6.0, 5.37], [8.97, 3.07, 8.28], [2.86, 4.99, 8.05], [6.55, 0.38, 1.72], [1.9, 2.73, 7.19], [5.1, 10.54, 3.97], [0.04, 7.43, 2.56], [5.54, 4.77, 2.74], [2.53, 7.98, 4.14], [4.79, 8.41, 6.18], [10.06, 8.71, 8.05], [5.01, 4.38, 11.15], [3.66, 1.55, 4.85], [2.08, 4.28, 10.4], [1.8, 10.36, 1.02], [0.54, 9.91, 6.27], [6.12, 9.3, 10.4], [6.38, 3.92, 8.67], [2.83, 3.21, 1.47], [2.79, 11.08, 8.3], [6.99, 9.11, 7.64], [8.67, 4.58, 10.68], [9.56, 8.79, 4.91]]}}, "density": {"method": "The volume that VASP's r²SCAN+rVV10 gave after the learned potential's quench.", "known_error": "It was 4% from the measured density (root mean square) in 45 oxide glasses and dense films.", "g_per_cm3": 5.38}, "thermal_conductivity": {"method": "Calculated by the harmonic theory of Allen and Feldman, in r²SCAN+rVV10 without spin, by our plane-wave PAW DFT code. That relaxed the cell's atoms again at its volume, to 0.003 eV/Å, and found its force constants by perturbation theory, at 500 eV and Γ. They were interpolated to 4×4×4 wavevectors, with the long-ranged forces of the Born charges. A mode's diffusivity sums its couplings to the others by the heat flux, and we gave that sum's delta function a Gaussian's standard deviation of 0.95 meV, which is four spacings of the lower half of the modes. The modes have Bose–Einstein statistics, and the structure is frozen at every temperature. Anharmonicity, the long free paths of sound waves, any electrons' heat and a film's interfaces are left out.", "known_error": "It usually reads low, and it failed its check on films. For about 55 bulk oxide glasses at room temperature, it gave a median 0.8 of the measured value, and 0.65 to 1.1 for eight in ten. About a quarter of those were measured as diffusivities, which we multiplied by our own heat capacities. For 19 oxide and nitride films the median was 0.8 too, but that range was 0.5 to 1.6, and it predicted the changes between one laboratory's films no better than assuming none. In–Zn and In–Ga–Zn oxides read 0.45 to 0.75, and no oxide of Hf or Zr could be checked. Other temperatures are nearly unchecked, and the cold values can be much lower still, as Si₃N₄'s was at 100 K.", "at_300_k_w_per_m_k": 0.74, "along_x_y_and_z_at_300_k_w_per_m_k": [0.756, 0.716, 0.748], "by_temperature_w_per_m_k": {"100 K": 0.396, "150 K": 0.537, "200 K": 0.632, "250 K": 0.696, "300 K": 0.74, "400 K": 0.792, "500 K": 0.821, "600 K": 0.838}}, "dielectric_response": {"method": "Perturbation theory in r²SCAN+rVV10 by our DFT code, on a shifted 2×2×2 mesh, with the ions' part from the harmonic modes at Γ. One soft mode can dominate that part in a cell.", "known_error": "These weren't themselves checked against measurements. In 356 oxide cells both constants were a median 2% above those of a method in VASP, whose static constant erred by about 25% against measured oxides. That one was 1.6 to 1.8 times too high for five of nine films with much La or Zr, and only 0.4 to 0.6 of the four highest measured constants, those of Nb₂O₅, SrTa₂O₆, LaLuO₃ and a bismuth borate.", "electronic_dielectric_constant": 3.78, "static_dielectric_constant": 19.6, "mean_born_charges_e": {"Al": 2.65, "La": 3.98, "O": -2.34}}, "run_times": ["r²SCAN+rVV10 relaxation, perturbation theory with a field and Allen–Feldman sums in our DFT code (100 atoms): 600 s on 16 vCPUs (AMD EPYC)."]}